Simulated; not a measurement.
{"series": "Co in place of Ni at the grain boundaries of NiSi2 (fluorite)", "what_changes": "the boundary", "about": "These values are gathered from the members' own records, and the series may have further members that aren't given here. A pair of members is compared in the methods that have both. The methods disagree on it if two put it in opposite orders, each by more than any stated margin, and it's otherwise too close to tell if one is within that margin. Signs are counted likewise. A percentage is null where the mean size is within the margin. Agreement between methods doesn't show that they're right.", "quantities": [{"quantity": "segregation energy, in eV: the guest's lowest form at the boundary less its lowest in the bulk, so negative where it's bound", "methods_and_checks": ["r²SCAN relaxations, from a learned potential's search, with the other methods as single points on those structures, scaled to their own lattices. They're at 0 K, with one guest in a small periodic cell. A guest is kept to its named sort of site, in the bulk too, though it may prefer another. In our tests on 6 cases in conducting compounds, twice the area moved the lowest segregation energy by 0.03 eV on average (3% of the mean size, and at most 0.05 eV), and the change in the work of separation by 0.02 eV on average (2% of the mean size, and at most 0.03 eV). Harder searches on other potentials found a form over 0.05 eV lower, in the bulk or at the boundary, in 1 of 20 random cases, and on the faces in 1 of 20. The wider cells were of NiAl, RuAl and TiN, the searches were in those, ZrN and TaN, and neither had a silicide or an antisite. Too few measurements could be compared to pass or fail our segregation energies in conducting compounds. Against the only one, a loosely measured free energy in NiAl, r²SCAN bound the guest too strongly, by 438% of the measured size."], "members": [{"member": "Σ11 (113)[1-10] symmetric tilt boundary", "r²SCAN": 0.23, "PBEsol": 0.19, "RPBE": 0.15}, {"member": "Σ5 (310)[001] symmetric tilt boundary", "r²SCAN": 0.16, "PBEsol": 0.13, "RPBE": 0.1}, {"member": "Σ5 (210)[001] symmetric tilt boundary", "r²SCAN": 0.11, "PBEsol": 0.08, "RPBE": 0.06}], "agreement": {"margin": 0.05, "PBEsol against r²SCAN": {"on_each_member's_sign": {"agree": 3, "disagree": 0}, "on_each_pair's_order": {"agree": 2, "disagree": 0, "too_close_to_tell": 1}, "mean_difference": -0.0333, "mean_absolute_difference_as_percent_of_the_mean_size": 20.0, "mean_absolute_difference_in_changes_between_members_as_percent_of_their_mean_size": 8.3}, "RPBE against r²SCAN": {"on_each_member's_sign": {"agree": 3, "disagree": 0}, "on_each_pair's_order": {"agree": 1, "disagree": 0, "too_close_to_tell": 2}, "mean_difference": -0.0633, "mean_absolute_difference_as_percent_of_the_mean_size": 38.0, "mean_absolute_difference_in_changes_between_members_as_percent_of_their_mean_size": 25.0}}}, {"quantity": "change in the ideal work of separation, in eV for each guest, when the boundary is parted into two free faces, with the guest in its lowest form on or just under either face", "methods_and_checks": ["r²SCAN relaxations, from a learned potential's search, with the other methods as single points on those structures, scaled to their own lattices. They're at 0 K, with one guest in a small periodic cell. A guest is kept to its named sort of site, in the bulk too, though it may prefer another. In our tests on 6 cases in conducting compounds, twice the area moved the lowest segregation energy by 0.03 eV on average (3% of the mean size, and at most 0.05 eV), and the change in the work of separation by 0.02 eV on average (2% of the mean size, and at most 0.03 eV). Harder searches on other potentials found a form over 0.05 eV lower, in the bulk or at the boundary, in 1 of 20 random cases, and on the faces in 1 of 20. The wider cells were of NiAl, RuAl and TiN, the searches were in those, ZrN and TaN, and neither had a silicide or an antisite. Too few measurements could be compared to pass or fail our changes to cohesion in conducting compounds. r²SCAN had the right sign for 0 of 2 guests that mechanical tests find to strengthen NiAl's boundaries, or for 2 of 2 with the guest left where the cut finds it. No other compound was checked."], "members": [{"member": "Σ11 (113)[1-10] symmetric tilt boundary", "r²SCAN": 0.09, "PBEsol": 0.08, "RPBE": 0.07}, {"member": "Σ5 (310)[001] symmetric tilt boundary", "note": "So its faces are metastable, and the value of a guest that disturbs them is unsure by up to about 0.9 eV. ", "r²SCAN": 0.38, "PBEsol": 0.33, "RPBE": 0.28}, {"member": "Σ5 (210)[001] symmetric tilt boundary", "r²SCAN": 0.45, "PBEsol": 0.39, "RPBE": 0.35}], "agreement": {"margin": 0.05, "PBEsol against r²SCAN": {"on_each_member's_sign": {"agree": 3, "disagree": 0}, "on_each_pair's_order": {"agree": 3, "disagree": 0}, "mean_difference": -0.04, "mean_absolute_difference_as_percent_of_the_mean_size": 13.0, "mean_absolute_difference_in_changes_between_members_as_percent_of_their_mean_size": 13.9}, "RPBE against r²SCAN": {"on_each_member's_sign": {"agree": 3, "disagree": 0}, "on_each_pair's_order": {"agree": 3, "disagree": 0}, "mean_difference": -0.0733, "mean_absolute_difference_as_percent_of_the_mean_size": 23.9, "mean_absolute_difference_in_changes_between_members_as_percent_of_their_mean_size": 22.2}}}]}